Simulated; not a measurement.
{"formula": "AuSCl3", "space_group": "C2/c", "property": "Mössbauer parameters", "of": {"nucleus": "197Au"}, "method": {"name": "r²SCAN+rVV10", "program": "dft", "known_error": "Those of linear gold(I) were 11 to 38% too small, and those of square-planar gold(III) up to 1.9 mm/s off, most of all where the measured one is near zero."}, "notes": ["Spin–orbit coupling is left out, which can move the gradients at and beside Au. In our tests it moved some heavy elements' by next to nothing, and Bi's in Bi₂Se₃ by over half.", "The line was fitted to shifts from −1.47 to +2.45 mm/s, so one outside that range may be further off."], "caution": "The crystal's structure or ground state is in some doubt; see the notes after the results.", "values": {"sites": {"Au1": {"isomer_shift_mm_per_s": null, "quadrupole_splitting_mm_per_s": -3.18, "Vzz_1e21_V_per_m2": -29.9, "asymmetry": 0.12, "Vzz_axis": "towards a neighbouring Cl"}, "Au2": {"isomer_shift_mm_per_s": null, "quadrupole_splitting_mm_per_s": -1.16, "Vzz_1e21_V_per_m2": -10.2, "asymmetry": 0.66, "Vzz_axis": "towards a neighbouring Cl"}}}, "structure": {"cell": {"a": 7.666, "b": 20.626, "c": 7.963, "beta": 111.66}, "sites": [["Au", "4e", 0, 0.1734, 0.25], ["Au", "4e", 0, 0.6769, 0.25], ["S", "8f", 0.1358, 0.0085, 0.7951], ["Cl", "8f", 0.0623, 0.3192, 0.4901], ["Cl", "8f", 0.1827, 0.1701, 0.0747], ["Cl", "8f", 0.2239, 0.0796, 0.6562]], "relaxed_in": "r²SCAN+rVV10", "starting_structure": "a calculated one from the Alexandria database"}, "ground_state": {"method": "r²SCAN+rVV10", "program": "dft", "energy_above_hull_meV_per_atom": 87, "magnetic_order": "none"}, "notes_on_the_results": {"notes": ["The parameters are for atoms at rest. Velocities are for the γ ray of 77.3 keV. The splitting has the sign of eQVzz, for the ground level's tabulated quadrupole moment Q of +547 mb (Stone, IAEA, INDC(NDS)-0833, 2021). A site's number counts its element's sites in the structure's order.", "At Au1 the isomer shift comes out as −1.50 mm/s.", "At Au2 the isomer shift comes out as +0.55 mm/s.", "By Löwdin's projections in the DFT code, Au1's d orbitals hold 9.71 electrons, and dxy + dx²−y² − (dxz + dyz)/2 − dz² is +0.23, with z along the axis of Vzz; Au2's d orbitals hold 9.25 electrons, and dxy + dx²−y² − (dxz + dyz)/2 − dz² is +0.31, with z along the axis of Vzz. These counts move charge from anions to cations, so they compare only between sites with like neighbours, and to about 0.03 electron. A positive imbalance makes Vzz more positive, but uneven p orbitals, which aren't counted, often outweigh it.", "The isomer shift is against a source in Pt, from the density at the nucleus by a straight line that is fitted to the measured shifts of 12 sites. It misses those by nearly a fifth of their range, so the shift isn't given as a value.", "The remaining notes are on the crystal's structure and ground state.", "The crystal's relaxation moved far from the starting structure.", "In our tests on compounds of Rh, Ir, Pd, Pt or Au with oxygen or a halogen, so narrow a gap in r²SCAN+rVV10 was typically 45 to 65% narrower than HSE06's, which may itself be too wide."]}, "run_times": {"this_property": ["r²SCAN+rVV10 single point with electric field gradients (20 atoms, 75 k-points): 24 s on 4 vCPUs (Intel Xeon).", "r²SCAN+rVV10 single point (20 atoms, 75 k-points): 29 s on 16 vCPUs (Intel Xeon).", "Together these used 9.3 vCPU-minutes."]}}